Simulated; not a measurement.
{"formula": "RhGa3", "space_group": "P4_2/mnm", "property": "relaxed structure and ground state", "method": {"name": "revPBE+D3", "program": "dft", "in_general": "The crystal is relaxed with density functional theory in a plane-wave PAW code, using revPBE+D3, with spin. That is revPBE, a GGA functional, with the D3(BJ) correction for dispersion forces. DFT starts from a learned potential's guess (PET-MAD or PET-OMat) where that lies near the starting structure, and from the starting structure too where the guess goes far. A few collinear magnetic orders are tried wherever a moment survives, and the relaxation keeps the starting symmetry unless such an order lowers it. All this is at 0 K, for perfectly ordered crystals, without zero-point energy, spin–orbit coupling or a Hubbard U."}, "structure": {"cell": {"a": 6.488, "c": 6.466}, "sites": [["Rh", "4f", 0.1566, 0.1566, 0], ["Ga", "4c", 0, 0.5, 0], ["Ga", "8j", 0.3572, 0.3572, 0.2439]], "relaxed_in": "revPBE+D3", "starting_structure": "a calculated one from the Materials Project", "before_relaxation": {"space_group": "P4_2/mnm", "cell": {"a": 6.484, "c": 6.594}, "sites": [["Rh", "4f", 0.1601, 0.1601, 0], ["Ga", "4c", 0, 0.5, 0], ["Ga", "8j", 0.3571, 0.3571, 0.2493]]}}, "values": {"volume_Å3_per_atom": 17.01, "density_g_per_cm3": 7.62, "formation_energy_eV_per_atom": -0.39, "band_gap_eV": 0.0, "magnetic_order": "none"}, "notes_on_the_results": {"notes": ["Relaxed RhGa₃: space group P4_2/mnm, 16 atoms in the primitive cell, 17.01 Å³ per atom, 7.62 g/cm³", "Neighbours: Rh has 8 Ga (2 at 2.42, 2 at 2.45 and 4 at 2.55 Å) and 1 Rh at 2.87 Å. Ga1 has 2 Rh at 2.45 Å (180° apart) and 8 Ga (4 at 2.95 and 4 at 3.00 Å). Ga2 has 3 Rh (1 at 2.42 and 2 at 2.55 Å) and 5 Ga (1 at 2.62, 2 at 2.95 and 2 at 3.00 Å).", "Formation energy: −0.390 eV per atom, from fcc Rh (space group Fm-3m) and α-Ga (space group Cmce).", "Magnetism: no moments survive from a start with parallel spins.", "Band gap (revPBE+D3): none, as the valence and conduction bands overlap, by at least 0.56 eV. The density of states at the Fermi level, averaged over about 0.1 eV, is 0.18 per eV per atom."]}, "run_times": {"this_calculation": ["revPBE+D3 single point, 4 runs (16 atoms): from 6 s (128 k-points, light settings) to 12 s (320 k-points) on 4 vCPUs (AMD EPYC), summing to 34 s.", "revPBE+D3 relaxation (16 atoms, 128 k-points, 7 steps): 18 s on 4 vCPUs (AMD EPYC).", "revPBE+D3 single point with band energies, 2 runs (16 atoms, 180 k-points): 12 s (bands at 98 k-points) and 49 s (bands at 271 k-points) on 16 vCPUs.", "revPBE+D3 single point with band energies (16 atoms, 180 k-points, bands at 10 k-points): 15 s on 4 vCPUs (AMD EPYC).", "s-dftd3, D3 dispersion energies at several volumes (16 atoms): 1 s on 4 vCPUs (Intel Xeon).", "Together these used 21 vCPU-minutes."]}}